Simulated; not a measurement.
{"formula": "NiIr5", "space_group": "Cm", "property": "relaxed structure and formation energy", "method": {"name": "r²SCAN", "program": "dft", "known_error": "On magnetic metals in our tests, it missed measured formation enthalpies by 0.08 eV per atom and volumes by 2% on average. Its competing phases and elements may have used any of our builds. Put on one zero, their energies agreed within 0.13 meV per atom in nine of ten, but about one magnetic run in fifty ended in another state."}, "notes": ["A learned potential took the relaxation's first steps, and DFT finished it. No distortion of lower symmetry was looked for, except any that an order of spins or orbitals brings, so the crystal may be unstable against one.", "The values with spin–orbit coupling rest on a further run, with no atom moved and the spins started along c. All the others leave it out.", "The hull is built from a list of measured and predicted phases of these elements, in the same method. Most of those were relaxed by a learned potential and then loosely by DFT, which in a few left the potential's cell as it was.", "In our tests the cohesive energies of 22 transition metals missed by 0.4 eV per atom on average, and a compound carries its elements' errors in proportion.", "The states at the Fermi level are averaged over about 0.1 eV.", "A label such as Ir1 counts that element's sites, in the structure's order.", "The formation energy is relative to ferromagnetic fcc Ni and fcc Ir.", "r²SCAN can give a metal moments that are too large, or that the real one lacks, and can choose the wrong order."], "structure": {"cell": {"a": 9.843, "b": 2.717, "c": 6.384, "beta": 104.71}, "sites": [["Ni", "2a", 0, 0, 0], ["Ir", "2a", 0.0562, 0, 0.6151], ["Ir", "2a", 0.3341, 0, 0.6731], ["Ir", "2a", 0.3872, 0, 0.275], ["Ir", "2a", 0.6642, 0, 0.3301], ["Ir", "2a", 0.7209, 0, 0.9467]], "relaxed_in": "r²SCAN", "before_relaxation": {"source": "a calculated one from the Alexandria database", "space_group": "Cm", "cell": {"a": 9.923, "b": 2.744, "c": 6.422, "beta": 104.73}, "sites": [["Ni", "2a", 0, 0, 0], ["Ir", "2a", 0.0567, 0, 0.6175], ["Ir", "2a", 0.3345, 0, 0.673], ["Ir", "2a", 0.3886, 0, 0.2755], ["Ir", "2a", 0.6662, 0, 0.3329], ["Ir", "2a", 0.7219, 0, 0.9472]]}}, "values": {"formation_energy_eV_per_atom": 0.071, "energy_above_hull_meV_per_atom": 78, "cohesive_energy_eV_per_atom": 6.64, "band_gap_eV": 0.0, "states_at_fermi_level_per_eV_per_atom": 1.13, "unenhanced_sommerfeld_coefficient_mJ_per_K2_per_mol_of_atoms": 2.67, "density_g_per_cm3": 20.51, "volume_Å3_per_atom": 13.76, "magnetic_order": "antiferromagnetic", "kind_of_order_is_decided_in_this_method": true, "net_moment_μB_per_formula_unit": 0.0, "formation_energy_with_spin_orbit_eV_per_atom": 0.065, "band_gap_with_spin_orbit_eV": 0.0, "states_at_fermi_level_with_spin_orbit_per_eV_per_atom": 1.15, "dimensions_of_bonding": 3, "is_polar": true, "nearest_neighbours_Å": {"Ir–Ir": 2.64, "Ni–Ir": 2.65}, "neighbours": {"Ni": "10 Ir at 2.65 to 2.68 Å and 2 Ni at 2.72 Å [anticuboctahedron]", "Ir1": "1 Ni at 2.65 Å and 11 Ir at 2.67 to 2.74 Å [anticuboctahedron]", "Ir2": "10 Ir at 2.67 to 2.75 Å and 2 Ni at 2.67 Å [anticuboctahedron]", "Ir3": "10 Ir at 2.66 to 2.74 Å and 2 Ni at 2.67 Å [anticuboctahedron]", "Ir4": "10 Ir at 2.64 to 2.75 Å and 2 Ni at 2.68 Å [anticuboctahedron]", "Ir5": "9 Ir at 2.64 to 2.72 Å and 3 Ni (2 at 2.66 and 1 at 2.68 Å) [anticuboctahedron]"}, "lowest_mixture_of_other_formulas": [{"formula": "Ir", "share_of_atoms": 0.667}, {"formula": "NiIr", "space_group": "I4_1/amd", "share_of_atoms": 0.333, "formation_energy_eV_per_atom": -0.021, "structure_is_from": "Alexandria"}], "energy_above_that_mixture_meV_per_atom": 78}, "notes_on_the_results": {"notes": ["Another structure of this formula, one from Alexandria in space group Pmmn, lies 40 meV per atom below the crystal. That structure has a formation energy of 0.031 eV per atom and 13.7 Å³ per atom, and is listed with 12 atoms in its primitive cell. On its own mesh of k-points, that structure's gap is zero in r²SCAN."]}, "run_times": {"relaxation_and_ground_state": ["The learned potential PET-OMat, first guess at the structure, which DFT may not use (6 atoms): 9 s on 4 vCPUs (AMD EPYC).", "r²SCAN single point, 5 runs (6 atoms): from 12 s (120 k-points, spin-polarised) to 35 s (576 k-points, spin-polarised, light settings) on 4 vCPUs (AMD EPYC), summing to 2.0 min.", "r²SCAN single point, 11 runs (spin-polarised): from 12 s (6 atoms, 648 k-points, light settings) to 89 s (24 atoms, 160 k-points, light settings) on 16 vCPUs (AMD EPYC), summing to 6.4 min.", "r²SCAN relaxation, 3 runs (spin-polarised): from 27 s (12 atoms, 225 k-points, 4 steps) to 50 s (12 atoms, 576 k-points, 4 steps) on 16 vCPUs (AMD EPYC), summing to 1.8 min.", "r²SCAN single point with band energies (12 atoms, 576 k-points, bands at 403 k-points, spin-polarised): 2.5 min on 16 vCPUs (AMD EPYC).", "r²SCAN single point with density of states (12 atoms, 144 k-points, 1,152-point k-mesh for the density of states, spin-polarised): 51 s on 16 vCPUs (AMD EPYC).", "r²SCAN+SOC single point with density of states (12 atoms, 144 k-points, 1,152-point k-mesh for the density of states): 2.3 min on 16 vCPUs (Intel Xeon).", "Together these used 3.8 vCPU-hours."]}}